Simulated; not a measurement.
{"formula": "Ca7Ni4Sn13", "space_group": "P4/m", "property": "core-level shift in X-ray photoemission", "of": {"line": "Ni 2p", "reference": "NiAl, in space group 221"}, "method": {"name": "r²SCAN without spin–orbit coupling, with a core electron lifted to the Fermi level on one atom in a supercell of 48 atoms, and the valence electrons relaxed (ΔSCF). Our own script subtracts the reference crystal's result", "program": "VASP 6.6.1", "known_error": "In our tests on 43 lines of metals it missed the measured shifts by 0.3 eV on average, and Pd's and Pt's in intermetallics were about 0.6 too high."}, "notes": ["A positive shift is a higher binding energy than the reference's. The initial-state part is from the level's depth in the ground state, and the screening part is positive where the hole is screened less well than in the reference. Satellites, vibrations and surfaces are left out.", "The level's depth is from the crystal's own cell, and the screening part from two runs of the supercell with the same settings, with the hole and without. There the hole's atom is a species of its own, and the others may have softer PAW files.", "The reference was calculated at its measured structure."], "structure": {"cell": {"a": 11.209, "c": 4.586}, "sites": [["Ca", "1a", 0, 0, 0], ["Ca", "2f", 0, 0.5, 0.5], ["Ca", "4k", 0.3299, 0.3386, 0.5], ["Ni", "4j", 0.1194, 0.7255, 0], ["Sn", "1c", 0.5, 0.5, 0], ["Sn", "4j", 0.1104, 0.2844, 0], ["Sn", "4j", 0.2134, 0.5192, 0], ["Sn", "4k", 0.076, 0.8091, 0.5]], "relaxed_in": "r²SCAN", "starting_structure": "a measured one from the Crystallography Open Database"}, "values": {"binding_energy_from_the_fermi_level_eV": 852.49, "binding_energy_shift_eV": -0.31, "initial_state_part_eV": -0.28, "screening_part_eV": -0.04, "counted_from": "the Fermi level", "reference_counted_from": "the Fermi level"}, "ground_state": {"method": "r²SCAN", "program": "our DFT code", "energy_above_hull_meV_per_atom": 1, "magnetic_order": "none"}, "run_times": {"this_property": ["VASP, r²SCAN ground state with its core levels, 2 runs: 33 s (2 atoms, 8,788 k-points) and 27 min (24 atoms, 192 k-points) on 16 vCPUs.", "VASP, r²SCAN ΔSCF core-level binding energy from a ground state and a core-hole run, 2 runs: 3.7 min (32 atoms, 4×4×4 k-mesh) and 18 min (48 atoms, 24 k-points) on 16 vCPUs (AMD EPYC).", "Together these used 13 vCPU-hours.", "Its runs, timed or not, include those on its reference."]}}